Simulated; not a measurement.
{"title": "A matched pair for the selective deposition of B-doped Si or SiGe: B₂H₆, with no inhibitor, on H-terminated SiGe and on SiO₂", "precursor": "B₂H₆ [diborane]", "series": ["Selective deposition: B₂H₆ [diborane], with no inhibitor, on two surfaces. The first is each member in turn, and the second is amorphous SiO₂ with 4.1 OH per nm²", "Selective deposition: each precursor, with no inhibitor, on two surfaces. The first is Si₀.₅Ge₀.₅(100)-(2×1), with one H on each dimer atom, and the second is amorphous SiO₂ with 4.1 OH per nm²"], "method": "Plane-wave PAW DFT, on periodic slabs. Learned potentials quenched any glass and proposed the poses and paths, and r²SCAN+rVV10 refined the lowest, so it gives the structures, bond lengths and charges. The other functionals' energies are single points on those structures, with hybrids only where the slab has a gap. A lower pose or path may exist, and only a few sorts of first reaction were searched.", "known_errors": "Such calculations failed our test of whether they predict a measured selectivity. A kinetic rule, which we fixed beforehand, turned their energies into a call of growth on one surface, on the other, or with no selectivity. It was right for 22 of 50 published cases (44%), where always saying “no selectivity” is right for 25. Of the 25 selective cases it got 6 and had 3 backwards, and it called 9 of the other 25 selective. Where all the functionals agreed it was right for 19 of 38. On 24 further cases it got 11, as does that same guess. This tests the slabs, the energies and that rule together, and says nothing of any one energy's accuracy. The simpler comparisons of rates that are given here weren't tested themselves, and neither they nor the methods' agreement should be read as a forecast of whether or where a film grows. Each surface is one small, ideal patch, which is taken to stay as it is. A rate is that of the most reactive site that was found, however scarce, so a face with few such sites can seem as reactive as one with many. Steps, grain boundaries, dirt, later reactions, the precursor's decomposition in the gas and the growth of nuclei are left out, so a ratio of first steps' rates isn't a film's selectivity. This method's transition states missed our check against measurements: r²SCAN+rVV10 put 18 of 19, mostly of small molecules on silicon and metals, lower against the gas than experiments do, and was off by 0.38 eV on average (76% of their mean size, or 3.7 decades in a rate at 250 °C), and rev-vdW-DF2 by 0.30 eV (59%). A second check judged r²SCAN+rVV10's mean errors by pass marks that we fixed beforehand. Its measurements are mostly of small molecules, and its desorptions mostly of weakly bound ones, near 200 K. The 55 free-energy barriers to desorption from metals were 22% off, mostly too high, which passes, but is no better than guessing one value for all (rev-vdW-DF2 was 30% off, mostly too low, and misses). Without Au and Ag r²SCAN+rVV10's error is 32%, which would miss. The 31 on bare oxides and graphite were 18% off, which passes (rev-vdW-DF2 was 29% off, and misses). The 20 prefactors of desorption were 1.5 decades off, mostly too high, which only just passes, but is no better than guessing one value for all. The 16 free-energy barriers to a first reaction on metals were 26% off, mostly too low, which misses (rev-vdW-DF2 was 26% off, mostly too low, and misses). The 14 free-energy barriers to a layer's decomposition on metals were 51% off, mostly too high, which misses, and is no better than guessing one value for all (rev-vdW-DF2 was 50% off, and misses). The worst was four times too high, in a perfect layer that left its fragments no free site, and 3 more layers gave no value. The 10 chances that a precursor reacts at a collision were 4.2 decades off, too high in 8, which misses, and is no better than guessing one value for all (rev-vdW-DF2 was 4.0 decades off, too high in 8, and misses). About half of those references are our estimates from the dose that saturates a face, whereas the calculation is for its best site. The 12 chances that H₂ or CH₄ reacts at a collision with a metal were 1.6 decades off, too high in 12, which passes (rev-vdW-DF2 was 1.0 decades off, too high in 10, and passes). The 43 full layers' densities were 27% off, which misses. On metals the outcome was right for 42 of 43 molecules that react on heating, and 18 of 27 that leave whole, which misses. Another 5 of its slowest cases hadn't ended. No rate was checked for a precursor of Mo, Ru or Hf, on a native oxide, or for any precursor on a layer. Our H-terminated SiGe(100) is taken to keep all its H, but a dimer's loss of H₂ costs only 1.7 eV on average in r²SCAN+rVV10. So a hot face has some bare dimers, whose reactions are left out, and can outweigh those that are given. The SiO₂ slab isn't in its lowest form. The values here count from the slab as it was prepared, unless they say otherwise.", "definitions": "Energies are electronic ones, in eV, with no zero-point term. A binding energy, a top and a reaction energy count from the surface and the molecule apart, and are negative where they lie lower. A reaction's top is its highest saddle, or what stands in for one, and its products may lie higher still. Its barrier is that top above the whole molecule's bound state, as it's given. No barrier was searched between that state and the gas or a path's start, so the desorption barrier is taken as the binding's size. A reaction's values are those of the site where its path was followed, and its product may lie lower at another. A table of the fastest reaction's rates takes each method's own fastest at each temperature. A star marks what is bound to the surface, and ·H a molecule or ligand that has taken up a hydrogen.", "rates": {"about": "Rates are by transition-state theory, from each named method's energies on r²SCAN+rVV10's structures, with a value for each temperature. The spread is the range of the methods' logarithms. rev-vdW-DF2 and optB88-vdW are close kin, so their agreement shows little. Gases are ideal, with their translation, rigid rotation, symmetry number and spin. Calculated vibrations are r²SCAN+rVV10's harmonic ones, of the whole molecule and of the surface's light atoms that it engages. A small imaginary one counts as real, and any under 50 cm⁻¹ is raised to that. Estimated vibrations come from a rule of ours, which turns a gas's rigid motions into soft vibrations and is fitted to calculated ones, so their prefactors are only typical ones. On 919 calculated states, most of them outside that fit, it misses the free energy's thermal part by 12% on average (about 13-fold in a rate at 280 °C), and by far more with bulky ligands, so it's shifted to match a like calculated state where there is one. Every site is taken to cover 0.2 nm², to match the calculated one, to ignore its neighbours and to trap each molecule that strikes it while it's empty. Desorption follows from that by detailed balance. “At once” marks a constant over kT/h, about 10¹³ s⁻¹, where this theory fails and no spread is given. A reaction's rate is how fast an unreacted site is converted for good, if that were its only reaction. A product can fall back until its by-product leaves, or until a further step uses it up, which is assumed to take a second. Only the time that a site spends unreacted is counted, so a rate can exceed that step's. The rate includes the wait for a molecule, so it can't exceed the collisions, and methods that all reach that limit may still differ on the barrier. Tunnelling, other conformers and a weakly bound molecule's free gliding are left out, so the spread isn't the whole error. These are single steps on an ideal face, and not rates of growth.", "celsius": [400, 500, 600], "pressures_Pa": {"precursor": 10}}, "surfaces": {"H-terminated SiGe": {"is": "Si₀.₅Ge₀.₅(100)-(2×1), with one H on each dimer atom", "note": "The alloy is one random arrangement, with each layer half Ge and every dimer Si–Ge, whereas Ge gathers at a real face.", "slab's_band_edges_from_the_vacuum_eV": {"r²SCAN+rVV10": {"highest_filled": -5.06, "lowest_empty": -3.38}, "HSE06-D3(BJ)": {"highest_filled": -5.27, "lowest_empty": -3.2}}}, "SiO₂": {"is": "amorphous SiO₂ with 4.1 OH per nm²", "note": "This is one patch of 1.5 nm² of one glass, whose sites differ from each other and from other patches'. It has strained small rings, and hollows about 5 Å deep.", "slab's_band_edges_from_the_vacuum_eV": {"r²SCAN+rVV10": {"highest_filled": -8.15, "lowest_empty": -1.93}, "HSE06-D3(BJ)": {"highest_filled": -9.09, "lowest_empty": -1.75}}}}, "precursor_on_the_clean_surfaces": {"H-terminated SiGe": {"cell": "1.22 nm², 80 atoms before the gas, 2×2 k-points and 510 eV", "whole_molecule": {"held_by": "no bond or hydrogen bond, going by distances", "shortest_distances_Å": {"its H to the face's Ge": 3.23}, "binding_energy_eV": {"r²SCAN+rVV10": -0.2, "rev-vdW-DF2": -0.2, "optB88-vdW": -0.28, "HSE06-D3(BJ)": -0.27, "ωB97M-V": -0.27, "spread": "0.08 eV (40%)"}, "vibrations": "calculated", "desorption": {"log10_rate_constant_per_second": {"r²SCAN+rVV10": ["at once", "at once", "at once"], "rev-vdW-DF2": ["at once", "at once", "at once"], "optB88-vdW": [13.0, 13.1, 13.2], "HSE06-D3(BJ)": [13.0, 13.1, 13.2], "ωB97M-V": [13.1, 13.2, 13.2]}}}, "fastest_reaction_by_r²SCAN+rVV10_at_500_C": {"equation": "Ge–H* + B₂H₆ → Ge–B₂H₅* + H₂", "sort": "exchange of its H with the face's Ge–H", "lengths_at_its_top_Å": {"Ge–H, parting": 2.4, "B–H, parting": 1.53, "H–H, forming": 0.81, "B–Ge, forming": 2.1}, "barrier_eV": {"r²SCAN+rVV10": 1.26, "rev-vdW-DF2": 1.24, "optB88-vdW": 1.31, "HSE06-D3(BJ)": 1.25, "ωB97M-V": 1.46, "spread": "0.22 eV (17%)"}, "reaction_energy_with_the_by_product_in_the_gas_eV": {"r²SCAN+rVV10": 0.01, "rev-vdW-DF2": -0.04, "optB88-vdW": -0.08, "HSE06-D3(BJ)": -0.04, "ωB97M-V": 0.04, "spread": "0.12 eV"}, "desorption_barrier_of_the_by_product_eV": {"r²SCAN+rVV10": 0.03, "rev-vdW-DF2": 0.05, "optB88-vdW": 0.07, "HSE06-D3(BJ)": 0.07, "ωB97M-V": 0.06, "spread": "0.04 eV"}, "vibrations": "calculated", "log10_prefactor_per_second_at_500_C": 12.2}, "log10_rate_of_the_fastest_reaction_per_site_per_second": {"r²SCAN+rVV10": [-6.0, -4.9, -4.0], "rev-vdW-DF2": [-5.8, -4.7, -3.9], "optB88-vdW": [-5.8, -4.7, -3.9], "HSE06-D3(BJ)": [-5.4, -4.3, -3.5], "ωB97M-V": [-7.0, -5.7, -4.8], "spread": [1.6, 1.4, 1.3]}, "other_reactions": [{"equation": "B₂H₆ → B₂H₅* + H*, opening one of the face's Si–Ge bonds", "r²SCAN+rVV10": {"reaction_energy_eV": 0.03}, "notes_on_the_results": {"doubts": ["No path was found."]}}, {"equation": "Si–H* + B₂H₆ → Si–B₂H₅* + H₂", "doubts": ["Its top is the highest structure on the lowest way through all that DFT's search calculated, and may be no true saddle."], "r²SCAN+rVV10": {"reaction_energy_with_the_by_product_in_the_gas_eV": -0.01}}]}, "SiO₂": {"cell": "1.45 nm², 101 atoms before the gas, 1×1 k-points and 540 eV", "whole_molecule": {"held_by": "no bond or hydrogen bond, going by distances", "shortest_distances_Å": {"its B to the face's H": 2.43}, "bader_charge_of_the_bound_molecule_e": 0.02, "binding_energy_eV": {"r²SCAN+rVV10": -0.38, "rev-vdW-DF2": -0.39, "optB88-vdW": -0.52, "HSE06-D3(BJ)": -0.44, "ωB97M-V": -0.41, "spread": "0.14 eV (37%)"}, "vibrations": "calculated", "desorption": {"log10_prefactor_per_second_at_500_C": 14.1, "log10_rate_constant_per_second": {"r²SCAN+rVV10": [12.5, 12.7, 12.8], "rev-vdW-DF2": [12.4, 12.7, 12.8], "optB88-vdW": [11.5, 11.8, 12.1], "HSE06-D3(BJ)": [12.0, 12.3, 12.5], "ωB97M-V": [12.2, 12.5, 12.7], "spread": [1.0, 0.9, 0.7]}}}, "fastest_reaction_by_r²SCAN+rVV10_at_500_C": {"equation": "O–H* + B₂H₆ → O–BH₂* + BH₃* + H₂, with further changes of bonds", "sort": "exchange of its H with the face's O–H", "lengths_at_its_top_Å": {"O–H, parting": 0.97, "B–H, parting": 1.71, "H–H, forming": 2.11, "B–O, forming": 1.73}, "barrier_eV": {"r²SCAN+rVV10": 0.89, "rev-vdW-DF2": 0.92, "optB88-vdW": 0.97, "HSE06-D3(BJ)": 0.95, "ωB97M-V": 0.98, "spread": "0.09 eV (10%)"}, "reaction_energy_with_the_by_product_in_the_gas_eV": {"r²SCAN+rVV10": 0.11, "rev-vdW-DF2": 0.05, "optB88-vdW": -0.16, "HSE06-D3(BJ)": 0.19, "ωB97M-V": -0.04, "spread": "0.35 eV (318%)"}, "the_same_with_the_product_settled_to_a_lower_form_which_the_rates_do_not_use_eV": {"r²SCAN+rVV10": -0.09, "rev-vdW-DF2": -0.18, "optB88-vdW": -0.37, "HSE06-D3(BJ)": -0.01, "ωB97M-V": -0.22, "spread": "0.36 eV"}, "desorption_barrier_of_the_by_product_eV": {"r²SCAN+rVV10": 0.18, "rev-vdW-DF2": 0.17, "optB88-vdW": 0.13, "HSE06-D3(BJ)": 0.24, "ωB97M-V": 0.07, "spread": "0.17 eV (94%)"}, "vibrations": "calculated", "log10_prefactor_per_second_at_500_C": 11.1, "notes_on_the_results": {"doubts": ["Bonds other than its own changed too, and the energies include that."]}}, "log10_rate_of_the_fastest_reaction_per_site_per_second": {"r²SCAN+rVV10": [-3.3, -2.7, -2.3], "rev-vdW-DF2": [-3.5, -2.9, -2.4], "optB88-vdW": [-2.9, -2.4, -1.9], "HSE06-D3(BJ)": [-3.3, -2.7, -2.2], "ωB97M-V": [-3.7, -3.1, -2.6], "spread": [0.8, 0.7, 0.7]}}}, "comparison": {"about": "These are calculated steps on ideal slabs, and no forecast of whether or where a film grows, even where the methods agree. A rule that we built on such steps called 22 of 50 published cases of selective deposition rightly (44%), where always saying “no selectivity” gets 25. What follows comes from the same states as the rates above. The precursor's uptake is how often an empty site gains it for at least a second. Where the bound molecule stays that long, every collision is assumed to count, less any that a calculated saddle before that state turns back. Otherwise it's the collisions times the chance of its likeliest reaction that leaves its central atom there. It has a range where a product can fall back or carry that atom off, or where the whole molecule, if it ignored its neighbours, would fill most sites but leaves within a second, as the further step that uses that state up takes a second or no time. Where r²SCAN+rVV10 has a by-product leave within that second, its calculated exit is the further step, and gives no range.", "log10_of_the_precursor's_uptake_on_H-terminated SiGe_over_that_on_SiO₂": {"r²SCAN+rVV10": [-2.7, -2.2, -1.8], "rev-vdW-DF2": [-2.3, -1.9, -1.5], "optB88-vdW": [-2.9, -2.3, -1.9], "HSE06-D3(BJ)": [-2.1, -1.6, -1.3], "ωB97M-V": [-3.3, -2.7, -2.2], "spread": [1.2, 1.1, 0.9]}, "at_500_C": "By r²SCAN+rVV10, on H-terminated SiGe the precursor is taken up by reacting (Ge–H* + B₂H₆ → Ge–B₂H₅* + H₂), at about 10^-5 s⁻¹. On H-terminated SiGe every H is taken to stay, but some may leave as H₂ at this temperature, and the uptake at the freed atoms, which is left out, could be far faster and so overturn any lead of the other face's. On H-terminated SiGe a reaction whose path wasn't found could be faster. On SiO₂ the precursor is taken up by reacting (O–H* + B₂H₆ → O–BH₂* + BH₃* + H₂, with further changes of bonds), at about 10^-3 s⁻¹. Its calculated uptake is at least tenfold faster on SiO₂ by all 5 methods."}, "run_times": {"about": "Measured hours of all the calculations that this pair draws on, most of which other records share. A card is a GPU.", "programs": ["dft", "dft", "PET-MAD-S 1.6.0", "simple-dftd3 1.7"], "r²SCAN+rVV10": {"core_hours": 452.78}, "rev-vdW-DF2": {"core_hours": 16.2}, "optB88-vdW": {"core_hours": 13.99}, "HSE06-D3(BJ)": {"core_hours": 60.33}, "ωB97M-V": {"core_hours": 347.76, "card_hours": 0.01}, "searches, and other runs": {"core_hours": 114.39, "card_hours": 0.16}}}